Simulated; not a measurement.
{"formula": "Bi2Te2Se", "space_group": "R-3m", "property": "vacancy", "of": {"defect": "Te vacancy", "charge": 0}, "method": {"name": "r²SCAN+rVV10 supercell, relaxed in a fixed cell", "program": "dft", "known_error": "In 25 pure metals the vacancy's energy was 0.3 eV from the measured one on average and up to 1.1 eV off, and five vacancies other than O's in compounds with a gap were 0.2 to 1.1 eV too low; no alloy or metallic compound was checked, and of magnetic compounds only two oxides, whose O vacancies were 0.3 and 0.9 eV too high."}, "notes": ["It is in a supercell of 60 atoms that repeats every 12.9 Å.", "In the compound the chemical potential of Te is at most its element's, and wherever it is lower, the vacancy costs less by as much.", "Only the neutral defect was calculated, though in a crystal with a gap a charged one may cost less.", "The values leave out spin–orbit coupling.", "The remaining notes are on the crystal's structure and ground state.", "The ground state's two gaps alone don't show whether spin–orbit coupling has inverted the bands.", "Without spin–orbit coupling, the gap in r²SCAN+rVV10 of a compound of Pb, Bi or Po can be far wider than the real one, as it is in PbTe and Bi₂Te₃.", "With spin–orbit coupling a gap in r²SCAN+rVV10 is usually too narrow, unless the bands are inverted, so it needn't be nearer the real one than the gap without."], "structure": {"cell": {"a": 4.303, "c": 30.935}, "sites": [["Bi", "6c", 0, 0, 0.3931], ["Te", "6c", 0, 0, 0.2168], ["Se", "3a", 0, 0, 0]], "relaxed_in": "r²SCAN+rVV10", "starting_structure": "a calculated one from the Materials Project"}, "values": {"formation_energy_with_its_atom_put_in_its_element_eV": 1.81, "the_same_with_no_atom_moved_eV": 2.03, "element_as": "trigonal Te (space group P3_121)", "change_of_net_moment_muB": 0.0}, "ground_state": {"method": "r²SCAN+rVV10", "program": "dft", "energy_above_hull_meV_per_atom": 0, "magnetic_order": "none"}, "notes_on_the_results": {"notes": ["Relaxing moves the nearest atoms: 3 Bi by between 0.30 Å inwards and 0.13 Å outwards.", "The crystal's gap in r²SCAN+rVV10 is 0.54 eV, and the vacancy leaves no level deep in it, and no free electrons or holes. Its filled levels lie in the valence band or near it, so any electrons that it frees lie that low, which doesn't rule out a deep donor.", "A learned potential (PET-OMat) gave DFT its first guess, and found no other low minimum by pushing the atoms around this vacancy. From the undistorted crystal, DFT reached the same energy."]}, "run_times": {"this_property": ["The learned potential PET-OMat, relaxations of a supercell with a vacancy (59 atoms, 1 defect position): 25 s on 16 vCPUs (Intel Xeon).", "r²SCAN+rVV10 relaxation in a fixed cell, 3 runs (8 k-points): from 80 s (60 atoms, 5 steps) to 3.5 min (59 atoms, 14 steps) on 16 vCPUs, summing to 7.5 min.", "r²SCAN+rVV10 single point, 6 runs (59 atoms): from 37 s (8 k-points) to 2.1 min (3×3×3 k-mesh) on 16 vCPUs (AMD EPYC), summing to 8.2 min.", "r²SCAN+rVV10 single point, 2 runs (5 atoms): 7 s (96 k-points) and 16 s (324 k-points) on 4 vCPUs (AMD EPYC).", "Together these used 4.3 vCPU-hours.", "Its runs, timed or not, include those on the perfect crystal, but not any shared ones behind its element's energy."]}}